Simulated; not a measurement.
{"formula": "PbO", "space_group": "Pbcm", "property": "point defect", "of": {"defect": "Pm on Pb's site"}, "method": {"name": "HSE06 supercell at one k-point, with the atoms held where r²SCAN+rVV10 left them after a search in PBEsol, and corrected for its size, with the 4f electrons of Pm held in the core, as many as Pm³⁺ has", "program": "VASP 6.6.1, with our DFT code for the band gap and the permittivities, and pydefect 0.10.1 for the correction", "known_error": "This sort of defect wasn't checked systematically, but donors' levels deeper than 0.1 eV were 0.3 eV from measured ones on average, and anion vacancies' 0.5 eV; any level at which the 4f shell of Pm gains or loses an electron is missing, and so is any charge that needs one."}, "notes": ["The 4f electrons of Pm are held in the core, so any band edge, level or trapping that they would bring is left out.", "Only the nearest neighbours are listed, so longer bonds may be left out.", "A shallow level's depth isn't the hybrid's own, since the model takes its mass and permittivity from the study in r²SCAN. In such a compound of Pb, HSE06's gap may be too wide as well as too narrow, and the levels' depths err with it.", "The remaining notes are on the crystal's structure and ground state.", "The crystal's relaxation began in space group Pca2_1 with 8 atoms in the primitive cell, and ended within 0.03 Å of the higher symmetry of space group Pbcm.", "The gap in r²SCAN+rVV10 is typically 20 to 30% too narrow, by our tests.", "With spin–orbit coupling a gap in r²SCAN+rVV10 is usually too narrow, so it needn't be nearer the real one than the gap without."], "caution": "Some of these results are doubtful; see the notes after them.", "structure": {"cell": {"a": 5.93, "b": 5.508, "c": 4.706}, "sites": [["Pb", "4d", 0.2298, 0.0109, 0.25], ["O", "4d", 0.1329, 0.407, 0.25]], "relaxed_in": "r²SCAN+rVV10", "starting_structure": "a calculated one from the Materials Project"}, "values": {"host_band_gap_eV": 2.96, "stable_charges": [1, 0], "transition_levels": [{"charges": "+1/0", "above_valence_band_eV": 2.96, "below_conduction_band_eV": 0.0, "kind": "shallow donor"}]}, "ground_state": {"method": "r²SCAN+rVV10", "program": "our DFT code", "energy_above_hull_meV_per_atom": 0, "magnetic_order": "none"}, "notes_on_the_results": {"notes": ["Charges from +1 to −1 were calculated, in a supercell of 64 atoms whose images lie 11.1 Å apart. There, at one mean-value k-point, away from Γ, VASP relaxed nine defect structures with PBEsol, and then, with r²SCAN+rVV10, the best at each charge that the defect held. A relaxation stops, often at its first step in the second functional, once it is predicted to gain under 4 meV more in the first or 8 meV in the second, and that gain is counted. One that runs out of steps may have up to 50 meV left. The size correction (after Kumagai and Oba) uses a static permittivity of 9 to over 200 by axis.", "VASP then ran HSE06 on three of the defect's structures and on the perfect cell, with the atoms held. Those are the states that were stable in r²SCAN or might become so, and the hybrid hasn't tested any other charge. The valence-band top is the perfect cell's highest level, moved by r²SCAN's step from its k-point to the true top, and the gap of 3.0 eV is HSE06's by our DFT code. These values leave out spin–orbit coupling, which narrows the ground state's gap by 0.12 eV.", "As the Fermi level rises through the gap, the defect's charge goes from +1 to 0. (+1/0) is shallow: no deeper state of its electron was found, and a hydrogen-like model with a calculated band mass of 0.34 free-electron masses binds it by under 0.01 eV. No negative state was found to be stable in the gap (though the crossing (+1/−1) lies only 0.13 eV inside the conduction band).", "Counting from the valence-band top, the study from r²SCAN+rVV10's energies, in the same gap, has (+1/0) shallow, under 0.01 eV from the conduction-band bottom by a hydrogen-like model.", "At a charge of +1, it has 4 O at 2.17 to 2.36 Å, where Pb had 4 O at 2.23 to 2.46 Å, and lies 0.3 Å off the site.", "At a charge of +1, HSE06 leaves a force of 1.0 eV/Å, net of any in the perfect cell, on an atom, so that state might gain up to some tenths of an eV by relaxing."]}, "run_times": {"this_property": ["Our DFT code, r²SCAN single point, 2 runs (8 atoms): 5 s (72 k-points) and 8 s (240 k-points) on 4 vCPUs (AMD EPYC 9R45).", "Our DFT code, r²SCAN single point with band energies, 4 runs (8 atoms): from 6 s (72 k-points, bands at 15 k-points) to 11 s (72 k-points, bands at 91 k-points) on 4 vCPUs, summing to 37 s.", "Our DFT code, r²SCAN single point with band energies (8 atoms, 72 k-points, bands at 49 k-points): 4 s on 16 vCPUs (AMD EPYC).", "Our DFT code, HSE06 single point with band energies (8 atoms, 64 k-points, bands at 5 k-points): 53 s on 16 vCPUs (AMD EPYC).", "Our DFT code, r²SCAN DFPT Γ-point phonons, permittivity and Born charges with their ground state (8 atoms, 96 k-points, further k-points of its own for the field's response): 1.8 min on 4 vCPUs (Intel Xeon Platinum 8375C).", "Our DFT code, r²SCAN DFPT Γ-point phonons with their ground state (8 atoms, 384 k-points): 72 s on 4 vCPUs (AMD EPYC 9R45).", "pydefect, finite-size charge corrections, 13 runs: 2 to 4 s each on 4 vCPUs, summing to 41 s.", "Its runs, timed or not, include those on the perfect crystal, and the semilocal search for the defect's structures."]}}